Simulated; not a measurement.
{"formula": "BaAgGaF6", "space_group": "P312", "property": "piezoelectric response", "method": {"name": "r²SCAN, from the Berry phases and stresses of strained cells, the Born charges and the vibrations at Γ, at 0 K", "program": "dft", "known_error": "In our tests of r²SCAN on three crystals like wurtzite, d₃₃ was 2 to 20% from the measured one, and a soft crystal's coefficients, or those whose electrons' and atoms' parts largely cancel, can be much further off."}, "notes": ["The remaining notes are on the crystal's structure and ground state.", "r²SCAN puts Cu's and Ag's filled d levels too high, so such a compound's gap is typically 1 to 2 eV too narrow, and can close."], "values": {"largest_longitudinal_e_C_per_m2": null, "largest_longitudinal_d_pC_per_N": null, "largest_shear_d_pC_per_N": null, "size_of_hydrostatic_d_pC_per_N": null, "largest_longitudinal_g_mV_m_per_N": null, "largest_thickness_coupling_k2_percent": null, "largest_shear_thickness_coupling_k2_percent": null, "largest_clamped_film_e31f_C_per_m2": null, "largest_harvesting_figure_GPa": null, "e_C_per_m2": null, "d_pC_per_N": null}, "structure": {"cell": {"a": 5.794, "c": 5.236}, "sites": [["Ag", "1a", 0, 0, 0], ["Ba", "1d", "1/3", "2/3", 0.5], ["Ga", "1e", "2/3", "1/3", 0], ["F", "6l", 0.4003, 0.0627, 0.7918]], "relaxed_in": "r²SCAN", "starting_structure": "a calculated one from the Alexandria database"}, "ground_state": {"method": "r²SCAN", "program": "dft", "energy_above_hull_meV_per_atom": 51, "magnetic_order": "none"}, "notes_on_the_results": {"notes": ["No reliable coefficients were found. A vibration at Γ is imaginary, at 45i cm⁻¹, so in r²SCAN the crystal would distort, unless zero-point motion or heat holds it. The response to a strain is given only at a minimum. That vibration's kinetic energy is 58% F, 25% Ag and 11% Ga. Moving the atoms along the vibration at 45i cm⁻¹ would lower the space group to P3."]}, "run_times": {"this_property": ["r²SCAN DFPT Γ-point phonons, permittivity and Born charges with their ground state (9 atoms, 80 k-points, further k-points of its own for the field's response): 24 s on 16 vCPUs (AMD EPYC)."]}}